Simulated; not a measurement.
{"series": "Ge on Zn's site in different crystals, at a charge of 0, as a scatterer of heat", "what_changes": "the host, in order of its own conductivity", "about": "These values are gathered from the members' own records, and the series may have further members that aren't given here. A pair of members is compared in the methods that have both. The methods disagree on it if two put it in opposite orders, each by more than any stated margin, and it's otherwise too close to tell if one is within that margin. Signs are counted likewise. A percentage is null where the mean size is within the margin. Agreement between methods doesn't show that they're right.", "quantities": [{"quantity": "the thermal resistivity that 1e20 defects per cm³ add at 300 K, in m K/kW", "methods_and_checks": ["Each value is from VASP's force constants in that method, our T-matrix for one defect, and phono3py's Boltzmann equation, with our own sum over the three lowest branches. HSE06 and PBEsol take part of their force constants from r²SCAN, so the three aren't independent. Scattering by free carriers is left out, and for dopants that give them the measured added resistivity is typically four times r²SCAN's. For other impurities r²SCAN's is typically off by a factor of 1.6, either way. Both missed our pass mark of 1.5. Defects nearly always lower the conductivity, so the tally of signs says little here."], "members": [{"member": "ZnTe", "r²SCAN": 78.3, "HSE06": 78.2, "PBEsol": 89.3}, {"member": "ZnSe", "r²SCAN": 41.4, "HSE06": 41.6, "PBEsol": 41.2}], "agreement": {"all methods": {"on_each_member's_sign": {"agree": 2, "disagree": 0}, "on_each_pair's_order": {"agree": 1, "disagree": 0}}, "HSE06 against r²SCAN": {"on_each_member's_sign": {"agree": 2, "disagree": 0}, "on_each_pair's_order": {"agree": 1, "disagree": 0}, "mean_difference": 0.05, "mean_absolute_difference_as_percent_of_the_mean_size": 0.3, "mean_absolute_difference_in_changes_between_members_as_percent_of_their_mean_size": 0.8}, "PBEsol against r²SCAN": {"on_each_member's_sign": {"agree": 2, "disagree": 0}, "on_each_pair's_order": {"agree": 1, "disagree": 0}, "mean_difference": 5.4, "mean_absolute_difference_as_percent_of_the_mean_size": 9.4, "mean_absolute_difference_in_changes_between_members_as_percent_of_their_mean_size": 30.4}}}, {"quantity": "the fall in the conductivity, as a mean over directions, at 300 K with 1e20 defects per cm³, in per cent", "methods_and_checks": ["Each value is from VASP's force constants in that method, our T-matrix for one defect, and phono3py's Boltzmann equation, with our own sum over the three lowest branches. HSE06 and PBEsol take part of their force constants from r²SCAN, so the three aren't independent. Scattering by free carriers is left out, and for dopants that give them the measured added resistivity is typically four times r²SCAN's. For other impurities r²SCAN's is typically off by a factor of 1.6, either way. Both missed our pass mark of 1.5. Defects nearly always lower the conductivity, so the tally of signs says little here."], "members": [{"member": "ZnTe", "r²SCAN": 58.8, "HSE06": 57.7, "PBEsol": 65.9}, {"member": "ZnSe", "r²SCAN": 43.6, "HSE06": 42.7, "PBEsol": 43.5}], "agreement": {"margin": 1.0, "all methods": {"on_each_member's_sign": {"agree": 2, "disagree": 0}, "on_each_pair's_order": {"agree": 1, "disagree": 0}}, "HSE06 against r²SCAN": {"on_each_member's_sign": {"agree": 2, "disagree": 0}, "on_each_pair's_order": {"agree": 1, "disagree": 0}, "mean_difference": -1.0, "mean_absolute_difference_as_percent_of_the_mean_size": 2.0, "mean_absolute_difference_in_changes_between_members_as_percent_of_their_mean_size": 1.3}, "PBEsol against r²SCAN": {"on_each_member's_sign": {"agree": 2, "disagree": 0}, "on_each_pair's_order": {"agree": 1, "disagree": 0}, "mean_difference": 3.5, "mean_absolute_difference_as_percent_of_the_mean_size": 7.0, "mean_absolute_difference_in_changes_between_members_as_percent_of_their_mean_size": 47.4}}}, {"quantity": "the guest's mean stiffness against being moved alone, as a change in per cent from that of the atom that it replaces", "methods_and_checks": ["Each value is from VASP's force constants in that method, our T-matrix for one defect, and phono3py's Boltzmann equation, with our own sum over the three lowest branches. HSE06 and PBEsol take part of their force constants from r²SCAN, so the three aren't independent. Scattering by free carriers is left out, and for dopants that give them the measured added resistivity is typically four times r²SCAN's. For other impurities r²SCAN's is typically off by a factor of 1.6, either way. Both missed our pass mark of 1.5."], "members": [{"member": "ZnTe", "r²SCAN": 17.0, "HSE06": 20.0, "PBEsol": 15.0}, {"member": "ZnSe", "r²SCAN": 3.0, "HSE06": 6.0, "PBEsol": 4.0}], "agreement": {"margin": 2.0, "all methods": {"on_each_member's_sign": {"agree": 2, "disagree": 0}, "on_each_pair's_order": {"agree": 1, "disagree": 0}}, "HSE06 against r²SCAN": {"on_each_member's_sign": {"agree": 2, "disagree": 0}, "on_each_pair's_order": {"agree": 1, "disagree": 0}, "mean_difference": 3.0, "mean_absolute_difference_as_percent_of_the_mean_size": 30.0, "mean_absolute_difference_in_changes_between_members_as_percent_of_their_mean_size": 0.0}, "PBEsol against r²SCAN": {"on_each_member's_sign": {"agree": 2, "disagree": 0}, "on_each_pair's_order": {"agree": 1, "disagree": 0}, "mean_difference": -0.5, "mean_absolute_difference_as_percent_of_the_mean_size": 15.0, "mean_absolute_difference_in_changes_between_members_as_percent_of_their_mean_size": 21.4}}}]}